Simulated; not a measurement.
{"material": "amorphous Si₆₆Ca₂₂Y₁₂ oxide", "family": "silicate glasses and oxynitrides", "design": {"base": "Si", "second": "Ca", "second_percent": 22, "third": "Y", "third_percent": 12, "fourth": null, "fourth_percent": 0, "nitrogen": 0}, "nominal_atomic_percent": {"Ca": 8.09, "O": 63.24, "Si": 24.26, "Y": 4.41}, "method": "One cell of this glass, which learned potentials quenched from the melt and DFT then relaxed. One cell's values scatter about the glass's. Springs kept the hot anions from pairing. So fast a quench leaves more disorder than a real glass has, and the composition may really crystallise or unmix. VASP then calculated the cells in r²SCAN+rVV10 at one k-point, without spin. A cell counts as relaxed if no force is over 0.15 eV/Å. A learned potential proposes how the ions follow a strain or a field, and directions in which it slides are pinned. That can leave one cell's modulus a fifth too high. The moduli are Voigt's averages, an upper bound. Neighbours are counted within 1.32 times the cation's usual distance to its three nearest anions, and their means are over the cations. The mean bond length averages each kind of bond's median. The formation energy is from the elements' crystals and molecules, whose runs had their own cutoff and k-meshes, with no correction. The electrons' responses are plain r²SCAN's. The spectrum is of independent electrons on a finer mesh, with the empty bands raised by HSE06's shift. Tauc's line is fitted where α is 30,000 to 200,000 per cm, and no gap is given where it ends well below the cells' lowest transitions. The index is at 633 nm, from ε∞ in a finite field, with that spectrum's dispersion.", "check_against_measurements": {"summary": "Against measurements on dense films and bulk glasses of oxides and oxynitrides, this method's mean error, and its root-mean-square error in a change, were: density 1% low and 5% (45 cases); Young's modulus 18% low and 21% (29 cases); index 1% high and 3% (34 cases); dielectric constant κ 3% low and 37% (76 cases); Tauc gap 13% low and 23% (31 cases, and 1 with no value). Over amorphous materials of all sorts, they were 1% high and 2% for 50 bond lengths, and 1% high and 13% for 53 coordination numbers. No formation energy or thermal conductivity was compared.", "properties": {"density": {"bar": "met", "least_change_taken_as_resolved": "12%"}, "Young's modulus": {"bar": "missed, with an error in a change of 21% (23% among films), against a bar of 11% and 64% for predicting no change", "least_change_taken_as_resolved": "26%"}, "refractive index": {"bar": "missed, with an error in a change of 4.1% among films, against a bar of 3.5% and 19% for predicting no change", "least_change_taken_as_resolved": "7%"}, "dielectric constant κ": {"bar": "missed, with an error in a change of 37% (45% among films), against a bar of 15% and 90% for predicting no change", "least_change_taken_as_resolved": "57%"}, "Tauc gap": {"bar": "missed, with an error in a change of 23%, against a bar of 9% and 39% for predicting no change", "least_change_taken_as_resolved": "26%"}, "mean bond length": {"bar": "missed, with an error in a change of 2.7% among films, against a bar of 2% and 22% for predicting no change", "least_change_taken_as_resolved": "4%"}, "mean coordination number": {"bar": "missed, with an error in a change of 13% (15% among films), against a bar of 10% and 69% for predicting no change", "least_change_taken_as_resolved": "17%"}}}, "atoms_in_the_cell": {"Ca": 8, "O": 62, "Si": 24, "Y": 4}, "density_g_per_cm3": 2.763, "youngs_modulus_gpa": 57.685, "mean_coordination": 4.5, "mean_bond_length_angstrom": 1.907, "formation_energy_ev_per_atom": -3.158, "static_dielectric_constant": 6.421, "refractive_index": 1.584, "tauc_gap_ev": 6.805, "bulk_modulus_gpa": 47.899, "shear_modulus_gpa": 22.199, "electronic_dielectric_constant": 2.474, "hse06_gap_between_levels_at_gamma_ev": 5.611, "failures": [], "structure_from_the_learned_potential": {"cubic_cell_side_angstrom": 11.232, "positions_angstrom": {"Ca": [[7.163, 0.049, 4.208], [7.74, 10.133, 7.889], [6.115, 2.185, 9.087], [2.318, 2.815, 7.611], [10.277, 0.803, 2.564], [6.923, 7.933, 4.736], [2.202, 3.014, 3.834], [3.798, 10.955, 8.653]], "O": [[0.508, 7.204, 7.385], [4.655, 9.738, 11.07], [3.343, 10.534, 6.2], [3.557, 3.039, 5.616], [1.283, 4.941, 0.501], [5.63, 9.739, 4.831], [0.954, 7.953, 3.921], [8.093, 1.394, 2.583], [8.51, 9.34, 3.886], [5.663, 5.027, 1.075], [6.242, 0.177, 1.231], [5.343, 0.981, 5.427], [0.792, 2.145, 5.846], [8.773, 4.398, 0.716], [1.043, 10.283, 10.186], [3.346, 5.86, 10.953], [3.687, 0.402, 1.486], [0.917, 4.846, 4.034], [1.091, 0.171, 1.401], [10.038, 8.597, 5.983], [6.767, 7.998, 6.994], [7.984, 1.19, 8.545], [8.619, 10.858, 5.942], [10.813, 10.692, 4.445], [6.041, 3.302, 6.594], [10.032, 2.662, 7.524], [4.2, 4.399, 3.17], [7.363, 2.284, 0.088], [11.117, 2.792, 2.877], [9.83, 5.253, 2.907], [7.374, 6.633, 9.169], [5.222, 6.802, 3.044], [9.747, 8.661, 8.661], [4.761, 0.963, 10.35], [5.168, 7.954, 9.249], [2.217, 0.769, 3.698], [9.723, 5.446, 9.005], [2.214, 3.882, 9.553], [10.033, 3.812, 5.112], [7.578, 4.059, 9.533], [0.532, 8.898, 1.321], [9.563, 6.904, 0.707], [0.532, 9.846, 7.513], [7.825, 5.087, 7.073], [3.413, 6.207, 5.009], [4.337, 1.825, 7.757], [7.589, 6.289, 2.269], [7.202, 9.328, 10.235], [5.41, 5.776, 7.624], [9.677, 2.597, 10.112], [2.27, 7.139, 1.745], [10.024, 10.485, 0.389], [5.604, 10.546, 7.451], [5.738, 2.584, 2.098], [1.733, 0.683, 8.17], [5.999, 7.623, 0.604], [5.979, 5.457, 5.045], [1.088, 7.201, 10.384], [3.564, 3.415, 0.778], [0.679, 4.471, 6.973], [10.399, 0.395, 8.884], [2.596, 9.593, 2.7]], "Si": [[6.287, 4.897, 6.552], [4.942, 10.618, 5.978], [9.009, 5.743, 1.62], [5.786, 8.656, 10.596], [8.201, 5.331, 8.655], [4.783, 2.27, 6.268], [10.956, 3.279, 6.338], [6.942, 1.623, 1.523], [6.139, 7.167, 8.187], [0.608, 10.953, 8.752], [2.662, 4.352, 11.008], [1.536, 8.371, 2.514], [10.771, 8.499, 7.436], [0.37, 10.263, 0.46], [10.741, 4.136, 3.642], [6.092, 6.464, 1.692], [9.523, 9.867, 5.031], [1.92, 6.504, 0.311], [2.437, 11.161, 2.366], [9.469, 1.713, 8.716], [4.834, 0.044, 0.404], [8.436, 3.386, 10.776], [4.604, 5.706, 4.124], [4.808, 3.838, 1.747]], "Y": [[1.313, 6.436, 5.363], [0.549, 5.585, 8.981], [9.181, 8.597, 10.754], [1.368, 0.023, 5.643]]}}, "structure_relaxed_by_dft": {"cubic_cell_side_angstrom": 11.207, "positions_angstrom": {"Ca": [[7.162, 0.063, 4.226], [7.703, 10.125, 7.875], [6.069, 2.202, 9.079], [2.3, 2.802, 7.602], [10.267, 0.805, 2.555], [6.916, 7.915, 4.7], [2.198, 3.034, 3.824], [3.783, 10.903, 8.623]], "O": [[0.494, 7.19, 7.403], [4.587, 9.699, 11.041], [3.315, 10.476, 6.157], [3.545, 3.053, 5.606], [1.339, 4.984, 0.476], [5.629, 9.712, 4.793], [0.965, 7.886, 3.9], [8.084, 1.356, 2.562], [8.486, 9.333, 3.864], [5.704, 4.98, 1.104], [6.212, 0.149, 1.205], [5.305, 0.97, 5.39], [0.764, 2.151, 5.856], [8.737, 4.39, 0.744], [1.029, 10.251, 10.161], [3.452, 5.821, 10.937], [3.66, 0.41, 1.475], [0.915, 4.841, 4.071], [1.067, 0.148, 1.398], [10.013, 8.547, 5.951], [6.738, 7.971, 6.955], [7.933, 1.187, 8.551], [8.627, 10.828, 5.94], [10.809, 10.65, 4.421], [6.04, 3.282, 6.573], [9.961, 2.68, 7.527], [4.194, 4.39, 3.176], [7.306, 2.29, 0.096], [11.086, 2.803, 2.881], [9.821, 5.276, 2.91], [7.334, 6.636, 9.155], [5.221, 6.789, 3.029], [9.685, 8.652, 8.632], [4.729, 0.949, 10.309], [5.103, 7.929, 9.195], [2.194, 0.806, 3.685], [9.702, 5.471, 9.029], [2.247, 3.872, 9.529], [9.985, 3.822, 5.116], [7.553, 4.063, 9.524], [0.559, 8.846, 1.321], [9.602, 6.875, 0.661], [0.504, 9.827, 7.489], [7.82, 5.088, 7.068], [3.426, 6.217, 5.014], [4.321, 1.805, 7.729], [7.602, 6.346, 2.236], [7.123, 9.321, 10.178], [5.386, 5.744, 7.602], [9.64, 2.587, 10.119], [2.381, 7.163, 1.724], [9.98, 10.412, 0.388], [5.577, 10.512, 7.413], [5.722, 2.537, 2.143], [1.736, 0.671, 8.153], [5.958, 7.585, 0.566], [5.986, 5.437, 5.024], [1.245, 7.229, 10.31], [3.582, 3.386, 0.787], [0.659, 4.467, 6.998], [10.371, 0.409, 8.86], [2.589, 9.593, 2.739]], "Si": [[6.288, 4.878, 6.536], [4.914, 10.576, 5.938], [9.016, 5.754, 1.607], [5.719, 8.626, 10.547], [8.185, 5.337, 8.654], [4.77, 2.263, 6.243], [10.903, 3.287, 6.35], [6.915, 1.589, 1.521], [6.102, 7.149, 8.152], [0.596, 10.927, 8.732], [2.708, 4.338, 10.981], [1.571, 8.34, 2.511], [10.723, 8.479, 7.419], [0.355, 10.2, 0.459], [10.71, 4.147, 3.654], [6.09, 6.449, 1.677], [9.516, 9.833, 5.008], [2.04, 6.529, 0.285], [2.415, 11.15, 2.365], [9.421, 1.714, 8.714], [4.794, 0.031, 0.392], [8.398, 3.385, 10.776], [4.604, 5.7, 4.118], [4.819, 3.808, 1.769]], "Y": [[1.328, 6.432, 5.395], [0.566, 5.592, 9.001], [9.089, 8.56, 10.716], [1.359, 0.041, 5.628]]}}, "run_times": ["melt and quench on the learned potential PET-MAD-S 1.6 (with VASP's single points, to correct its pressure), 6 runs (98 to 103 atoms): 5,369 to 6,405 s each on 4 vCPUs (AMD EPYC).", "r²SCAN+rVV10 relaxation in VASP, 6 runs (98 to 103 atoms): 459 to 944 s each on 16 vCPUs (AMD EPYC, Intel Xeon).", "r²SCAN response to a field in VASP, 4 runs (98 to 103 atoms): 1,515 to 1,819 s each on 16 vCPUs (AMD EPYC, Intel Xeon).", "r²SCAN+rVV10 force constants in VASP, 4 runs (98 to 103 atoms): 532 to 667 s each on 16 vCPUs (AMD EPYC, Intel Xeon).", "r²SCAN+rVV10 elastic constants in VASP, 6 runs (98 to 103 atoms): 644 to 1,297 s each on 16 vCPUs (AMD EPYC, Intel Xeon).", "HSE06 levels in VASP, 4 runs (98 to 103 atoms): 202 to 389 s each on 16 vCPUs (AMD EPYC, Intel Xeon).", "r²SCAN optical spectrum in VASP, 4 runs (98 to 103 atoms): 505 to 735 s each on 16 vCPUs (AMD EPYC).", "r²SCAN response to a field in VASP (again, by damped steps, as the Born charges had missed their sum rule) (103 atoms): 2,616 s on 16 vCPUs (AMD EPYC)."]}